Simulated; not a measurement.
{"formula": "Cr5Ge3", "space_group": "I4/mcm", "property": "orbital make-up of the electronic states", "method": {"name": "r²SCAN, with Löwdin's projections of the states", "program": "our DFT code", "known_error": "In our tests on 61 crystals, our DFT code and VASP agreed within 0.05 eV on a centre and 1 point on a share nine times in ten, but another choice of orbitals often changes a share by 10 to 60% of itself, and typically moves a centre by 0.1 eV, or by 0.3 for an early metal's d and 0.7 for a metal's p."}, "notes": ["Our DFT code projects the states on free atoms' orbitals, made orthogonal by Löwdin's method, and our own script averages over energy, so counts and shares are approximate.", "A shell's centre is the mean energy of the middle 80% of its filled states, over all its element's atoms, and its marks are the means around their 10% and 90% points. Its count includes its share of the bonds, so a formally empty shell has one too.", "Energies are from the Fermi level, and states are counted down to −17 eV. A shell may have gaps between its marks, so its centre is a mean and needn't be a level. Weight in a distant band can pull a mark far out, and the centre too.", "Densities of states are of both spins, and are converged to about 5%, except beside narrow peaks and in dips. Those at the Fermi level are averaged over about 0.1 eV, so beside a steep edge they take in its tail.", "The rest of the states lies in shells that aren't named, such as most elements' outer s, or in no orbital, as between the atoms. Most metals' empty p shells aren't projected on, so their neighbours' counts and shares take in part of that weight.", "The remaining notes are on the crystal's structure and ground state.", "r²SCAN can give a metal moments that are too large, or that the real one lacks, and can choose the wrong order.", "r²SCAN's large moments on Cr made several metals' volumes over 5% too large in our tests."], "caution": "The crystal's structure or ground state is in some doubt; see the notes after the results.", "values": {"filled_shells": {"Cr 3d": {"electrons_per_atom": 5.0, "centre_eV": -2.38, "lower_mark_eV": -4.5, "upper_mark_eV": -0.7}, "Ge 4s": {"electrons_per_atom": 1.4, "centre_eV": -9.45, "lower_mark_eV": -11.6, "upper_mark_eV": -3.9}, "Ge 4p": {"electrons_per_atom": 3.1, "centre_eV": -3.88, "lower_mark_eV": -6.9, "upper_mark_eV": -1.2}}, "states_at_the_fermi_level_per_eV_per_atom": 0.62, "mean_states_per_eV_per_atom_in_ranges_from_the_fermi_level": {"−1.5 to 0 eV": 0.58, "−0.3 to 0 eV": 0.78, "0 to 0.3 eV": 0.52, "0 to 1.5 eV": 0.71}, "shares_at_the_fermi_level_percent": {"Cr 3d": 72, "Ge 4p": 19, "Ge 4s": 5, "the rest": 5}, "states_at_the_fermi_level_per_eV_per_atom_of_its_element": {"Cr 3d": 0.71, "Ge 4s": 0.074, "Ge 4p": 0.32}}, "structure": {"cell": {"a": 9.737, "c": 4.964}, "sites": [["Cr", "4b", 0, 0.5, 0.25], ["Cr", "16k", 0.0761, 0.2319, 0], ["Ge", "4a", 0, 0, 0.25], ["Ge", "8h", 0.1668, 0.6668, 0]], "relaxed_in": "r²SCAN", "starting_structure": "a calculated one from the Materials Project"}, "ground_state": {"method": "r²SCAN", "program": "our DFT code", "energy_above_hull_meV_per_atom": 0, "magnetic_order": "antiferromagnetic"}, "notes_on_the_results": {"notes": ["Within 1.5 eV of the Fermi level the density of states, per eV and atom and averaged over about 0.1 eV, is highest (1.27) at the lower end of that range. Within 1.5 eV of the Fermi level it is lowest (0.21) at −0.90 eV.", "The remaining notes are on the crystal's structure and ground state.", "In its magnetic order, a distortion shifts atoms by up to 0.08 Å, which is averaged out in the structure that is given."]}, "run_times": {"this_property": ["Our DFT code, r²SCAN single point with density of states (16 atoms, 8×8×8 k-mesh, 15×15×15 k-mesh for the density of states, spin-polarised): 4.9 min on 16 vCPUs (AMD EPYC)."]}}